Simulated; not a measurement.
{"formula": "Ba2CaSi2O6", "space_group": "R-3m", "property": "refractive index and optical absorption", "method": {"name": "r²SCAN by independent particles, moved to HSE06's gap, without excitons, local fields, phonons or spin–orbit coupling", "program": "dft", "known_error": "In our tests on 54 crystals with direct gaps over 1.2 eV, it missed the refractive index measured below the gap by 3% on average, while Abbe numbers were about a quarter too high, and absorption near the edge was often only half the measured."}, "notes": ["Coordinates of k are in the reciprocal axes of the conventional cell.", "The remaining notes are on the crystal's structure and ground state.", "The gap in r²SCAN is typically 20 to 30% too narrow, by our tests."], "structure": {"cell": {"a": 5.89, "c": 18.088}, "sites": [["Ba", "6c", 0, 0, 0.2546], ["Ca", "3a", 0, 0, 0], ["Si", "6c", 0, 0, 0.4367], ["O", "18h", 0.15, 0.85, 0.5948]], "relaxed_in": "r²SCAN", "starting_structure": "a calculated one from the Alexandria database"}, "values": {"refractive_index_at_long_wavelengths": 1.78, "electronic_permittivity": 3.18, "refractive_index_at_589_nm": 1.81, "birefringence_at_long_wavelengths": 0.001, "birefringence_at_589_nm": 0.001, "abbe_number": 40, "onset_of_direct_absorption_at_1_per_μm_eV": 5.2, "onset_above_band_gap_eV": 0.66, "onset_of_direct_absorption_at_10_per_μm_eV": 5.52, "direct_absorption_at_589_nm_per_μm": 0, "efficiency_of_an_ideal_solar_cell_0.5_μm_thick_by_direct_absorption_percent": 0.0}, "ground_state": {"method": "r²SCAN", "program": "dft", "energy_above_hull_meV_per_atom": 108, "magnetic_order": "none"}, "notes_on_the_results": {"notes": ["Every transition is moved up by 0.87 eV, which makes the least direct gap 5.18 eV, as in HSE06. The band gap in HSE06 is 4.55 eV, and without phonons nothing is absorbed between the two.", "The transition across r²SCAN's least direct gap, at the zone-boundary point k = (0.5, 0, 0.5), is weak: its Kane energy 2|p|²/m is 0.13 eV, as a mean over polarisations (0.19 across c and 0.00 along c). The first transition at that point whose mean Kane energy is 1 eV or more lies 1.63 eV higher.", "The polarisations' onsets lie close together: their spread, from where one reaches 1 per μm to where all do, is 0.05 eV.", "Up to 12 eV, the mean ε₂, smoothed by 0.1 eV, has peaks of 0.92 at 5.6 eV, 4.2 at 8.1 eV and 3.9 at 9.0 eV.", "The onsets share the error of HSE06's gap. In our tests on crystals other than halides to which it gave 4 to 6 eV, HSE06 missed 14 measured band gaps by 0.4 eV on average, nearly always too narrow, and 28 edges of absorption by as much, either way."]}, "run_times": {"this_property": ["HSE06 single point with band energies (11 atoms, 25 k-points, bands at 3 k-points): 9 s on 16 vCPUs (AMD EPYC).", "r²SCAN single point with independent-particle optics (11 atoms, 108 k-points, 90 bands, k·p interpolation between the k-points): 34 s on 4 vCPUs (AMD EPYC).", "r²SCAN single point with independent-particle optics (11 atoms, 108 k-points, 1 k-point for the optics, 36 empty bands): 10 s on 4 vCPUs (AMD EPYC).", "Together these used 5.3 vCPU-minutes."]}}